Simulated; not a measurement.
{"title": "A matched pair for the selective deposition of Ru: Ru(EtCp)₂, with no inhibitor, on Ru(0001) and on bare HfO₂", "precursor": "Ru(EtCp)₂ [bis(ethylcyclopentadienyl)ruthenium]", "co-reactant": "H₂ [hydrogen]", "series": ["Selective deposition: each precursor, with no inhibitor, on two surfaces. The first is bare Ru(0001), and the second is bare amorphous HfO₂", "Selective deposition: Ru(EtCp)₂ [bis(ethylcyclopentadienyl)ruthenium], with no inhibitor, on two surfaces. The first is bare Ru(0001), and the second is each member in turn"], "method": "Plane-wave PAW DFT, on periodic slabs. Learned potentials quenched any glass and proposed the poses and paths, and r²SCAN+rVV10 refined the lowest, so it gives the structures, bond lengths and charges. The other functionals' energies are single points on those structures, with hybrids only where the slab has a gap. A lower pose or path may exist, and only a few sorts of first reaction were searched.", "known_errors": "Such calculations failed our test of whether they predict a measured selectivity. A kinetic rule, which we fixed beforehand, turned their energies into a call of growth on one surface, on the other, or with no selectivity. It was right for 22 of 50 published cases (44%), where always saying “no selectivity” is right for 25. Of the 25 selective cases it got 6 and had 3 backwards, and it called 9 of the other 25 selective. Where all the functionals agreed it was right for 19 of 38. On 24 further cases it got 11, as does that same guess. This tests the slabs, the energies and that rule together, and says nothing of any one energy's accuracy. The simpler comparisons of rates that are given here weren't tested themselves, and neither they nor the methods' agreement should be read as a forecast of whether or where a film grows. Each surface is one small, ideal patch, which is taken to stay as it is. A rate is that of the most reactive site that was found, however scarce, so a face with few such sites can seem as reactive as one with many. Steps, grain boundaries, dirt, later reactions, the precursor's decomposition in the gas and the growth of nuclei are left out, so a ratio of first steps' rates isn't a film's selectivity. This method's transition states missed our check against measurements: r²SCAN+rVV10 put 18 of 19, mostly of small molecules on silicon and metals, lower against the gas than experiments do, and was off by 0.38 eV on average (76% of their mean size, or 3.7 decades in a rate at 250 °C), and rev-vdW-DF2 by 0.30 eV (59%). A second check judged r²SCAN+rVV10's mean errors by pass marks that we fixed beforehand. Its measurements are mostly of small molecules, and its desorptions mostly of weakly bound ones, near 200 K. The 55 free-energy barriers to desorption from metals were 22% off, mostly too high, which passes, but is no better than guessing one value for all (rev-vdW-DF2 was 30% off, mostly too low, and misses). Without Au and Ag r²SCAN+rVV10's error is 32%, which would miss. The 31 on bare oxides and graphite were 18% off, which passes (rev-vdW-DF2 was 29% off, and misses). The 20 prefactors of desorption were 1.5 decades off, mostly too high, which only just passes, but is no better than guessing one value for all. The 16 free-energy barriers to a first reaction on metals were 26% off, mostly too low, which misses (rev-vdW-DF2 was 26% off, mostly too low, and misses). The 14 free-energy barriers to a layer's decomposition on metals were 51% off, mostly too high, which misses, and is no better than guessing one value for all (rev-vdW-DF2 was 50% off, and misses). The worst was four times too high, in a perfect layer that left its fragments no free site, and 3 more layers gave no value. The 10 chances that a precursor reacts at a collision were 4.2 decades off, too high in 8, which misses, and is no better than guessing one value for all (rev-vdW-DF2 was 4.0 decades off, too high in 8, and misses). About half of those references are our estimates from the dose that saturates a face, whereas the calculation is for its best site. The 12 chances that H₂ or CH₄ reacts at a collision with a metal were 1.6 decades off, too high in 12, which passes (rev-vdW-DF2 was 1.0 decades off, too high in 10, and passes). The 43 full layers' densities were 27% off, which misses. On metals the outcome was right for 42 of 43 molecules that react on heating, and 18 of 27 that leave whole, which misses. Another 5 of its slowest cases hadn't ended. No rate was checked for a precursor of Mo, Ru or Hf, on a native oxide, or for any precursor on a layer.", "definitions": "Energies are electronic ones, in eV, with no zero-point term. A binding energy, a top and a reaction energy count from the surface and the molecule apart, and are negative where they lie lower. A reaction's top is its highest saddle, or what stands in for one, and its products may lie higher still. Its barrier is that top above the whole molecule's bound state, as it's given. No barrier was searched between that state and the gas or a path's start, so the desorption barrier is taken as the binding's size. A reaction's values are those of the site where its path was followed, and its product may lie lower at another. A table of the fastest reaction's rates takes each method's own fastest at each temperature. A star marks what is bound to the surface, and ·H a molecule or ligand that has taken up a hydrogen.", "rates": {"about": "Rates are by transition-state theory, from each named method's energies on r²SCAN+rVV10's structures, with a value for each temperature. The spread is the range of the methods' logarithms. rev-vdW-DF2 and optB88-vdW are close kin, so their agreement shows little. Gases are ideal, with their translation, rigid rotation, symmetry number and spin. Calculated vibrations are r²SCAN+rVV10's harmonic ones, of the whole molecule and of the surface's light atoms that it engages. A small imaginary one counts as real, and any under 50 cm⁻¹ is raised to that. Estimated vibrations come from a rule of ours, which turns a gas's rigid motions into soft vibrations and is fitted to calculated ones, so their prefactors are only typical ones. On 919 calculated states, most of them outside that fit, it misses the free energy's thermal part by 12% on average (about 13-fold in a rate at 280 °C), and by far more with bulky ligands, so it's shifted to match a like calculated state where there is one. Every site is taken to cover 0.2 nm², to match the calculated one, to ignore its neighbours and to trap each molecule that strikes it while it's empty. Desorption follows from that by detailed balance. “At once” marks a constant over kT/h, about 10¹³ s⁻¹, where this theory fails and no spread is given. A reaction's rate is how fast an unreacted site is converted for good, if that were its only reaction. A product can fall back until its by-product leaves, or until a further step uses it up, which is assumed to take a second. Only the time that a site spends unreacted is counted, so a rate can exceed that step's. An H atom that splits off an arriving molecule on a metal is assumed not to return. The rate includes the wait for a molecule, so it can't exceed the collisions, and methods that all reach that limit may still differ on the barrier. Tunnelling, other conformers and a weakly bound molecule's free gliding are left out, so the spread isn't the whole error. These are single steps on an ideal face, and not rates of growth.", "celsius": [150, 250, 350], "pressures_Pa": {"precursor": 10, "co-reactant": 100}}, "surfaces": {"Ru(0001)": {"is": "bare Ru(0001)", "work_function_eV": {"r²SCAN+rVV10": 5.15}}, "bare HfO₂": {"is": "bare amorphous HfO₂", "note": "This is one patch of 1.2 nm² of one glass, whose sites differ from each other and from other patches'.", "slab's_band_edges_from_the_vacuum_eV": {"r²SCAN+rVV10": {"highest_filled": -7.09, "lowest_empty": -2.8}, "HSE06-D3(BJ)": {"highest_filled": -7.79, "lowest_empty": -2.43}}}}, "precursor_on_the_clean_surfaces": {"Ru(0001)": {"cell": "1.01 nm², 64 atoms before the gas, 3×3 k-points and 510 eV", "doubts": ["Some of these results are doubtful; see the notes after them."], "whole_molecule": {"held_by": "3 bonds between its Ru and the face's Ru and 5 bonds between its C and the face's Ru", "shortest_distances_Å": {"its Ru to the face's Ru": 2.56, "its C to the face's Ru": 2.14}, "its_most_stretched_bond": "Ru–C, by 114%", "bader_charge_of_the_bound_molecule_e": -0.38, "binding_energy_eV": {"r²SCAN+rVV10": -3.15, "rev-vdW-DF2": -2.7, "optB88-vdW": -2.62, "spread": "0.53 eV (17%)"}, "vibrations": "calculated", "desorption": {"log10_prefactor_per_second_at_250_C": 18.1, "log10_rate_constant_per_second": {"r²SCAN+rVV10": [-20.3, -13.0, -8.0], "rev-vdW-DF2": [-15.0, -8.6, -4.3], "optB88-vdW": [-14.0, -7.9, -3.7], "spread": [6.3, 5.1, 4.3]}}}, "fastest_reaction_by_r²SCAN+rVV10_at_250_C": {"equation": "Ru(EtCp)₂ → C₁₄H₁₇Ru* + H*, by C–H scission", "doubts": ["Its top is the highest structure on the lowest way through all that DFT's search calculated, and may be no true saddle.", "Some of these results are doubtful; see the notes after them."], "sort": "scission of one of its C–H bonds", "lengths_at_its_top_Å": {"C–H, parting": 1.44}, "bader_charge_of_the_gas's_atoms_at_its_end_e": -0.59, "barrier_eV": {"r²SCAN+rVV10": 0.21, "rev-vdW-DF2": 0.18, "optB88-vdW": 0.22, "spread": "0.04 eV (19%)"}, "reaction_energy_eV": {"r²SCAN+rVV10": -3.94, "rev-vdW-DF2": -3.44, "optB88-vdW": -3.31, "spread": "0.63 eV (16%)"}, "vibrations": "calculated", "log10_prefactor_per_second_at_250_C": 13.0, "notes_on_the_results": {"doubts": ["An approximate top stands in for its transition state, so its rate is rough.", "On its path the molecule comes near its periodic image, so the values include that contact."]}}, "log10_rate_of_the_fastest_reaction_per_site_per_second": {"r²SCAN+rVV10": [4.2, 4.1, 4.1], "rev-vdW-DF2": [4.2, 4.1, 4.1], "optB88-vdW": [4.2, 4.1, 4.1], "spread": [0.0, 0.0, 0.0]}, "other_reactions": [{"equation": "Ru(EtCp)₂ → Ru(EtCp)* + EtCp*", "no_result": "DFT followed it, but its top, its product or its rate was unsound, so its values are left out. As calculated it wasn't clearly faster than those that are given, though it might be."}], "notes_on_the_results": {"doubts": ["The bound molecule comes within 2.3 Å of its periodic image, so its energy includes that contact.", "The bound molecule has a bond far longer than in the gas (Ru–C, by 114%), so it's only loosely called whole. Its binding, and the barriers that count from it, are those of a molecule that has already opened or partly come apart."]}}, "bare HfO₂": {"cell": "1.19 nm², 93 atoms before the gas, 1×1 k-points and 540 eV", "doubts": ["Some of these results are doubtful; see the notes after them."], "whole_molecule": {"held_by": "2 bonds between its C and the face's Hf", "shortest_distances_Å": {"its C to the face's Hf": 2.6}, "bader_charge_of_the_bound_molecule_e": 0.08, "binding_energy_eV": {"r²SCAN+rVV10": -1.51, "rev-vdW-DF2": -1.23, "optB88-vdW": -1.5, "HSE06-D3(BJ)": -1.67, "ωB97M-V": -1.56, "spread": "0.44 eV (29%)"}, "vibrations": "calculated", "desorption": {"log10_prefactor_per_second_at_250_C": 17.6, "log10_rate_constant_per_second": {"r²SCAN+rVV10": [0.8, 4.0, 6.2], "rev-vdW-DF2": [4.1, 6.7, 8.4], "optB88-vdW": [0.9, 4.1, 6.3], "HSE06-D3(BJ)": [-1.1, 2.4, 4.9], "ωB97M-V": [0.1, 3.5, 5.7], "spread": [5.2, 4.3, 3.5]}}}, "fastest_reaction_by_r²SCAN+rVV10_at_250_C": {"equation": "Ru(EtCp)₂ → Ru(EtCp)* + EtCp*", "doubts": ["Some of these results are doubtful; see the notes after them."], "sort": "scission of its Ru–EtCp bond", "lengths_at_its_top_Å": {"Ru–C, parting": 2.79, "Ru–O, forming": 3.02, "C–Hf, forming": 2.63}, "bader_charge_of_the_gas's_atoms_at_its_end_e": 0.11, "barrier_eV": {"r²SCAN+rVV10": 2.43, "rev-vdW-DF2": 2.44, "optB88-vdW": 2.34, "HSE06-D3(BJ)": 2.51, "ωB97M-V": 2.65, "spread": "0.31 eV (13%)"}, "reaction_energy_eV": {"r²SCAN+rVV10": -1.19, "rev-vdW-DF2": -0.68, "optB88-vdW": -1.13, "HSE06-D3(BJ)": -1.46, "ωB97M-V": -1.3, "spread": "0.78 eV (66%)"}, "vibrations": "calculated", "log10_prefactor_per_second_at_250_C": 13.2, "notes_on_the_results": {"doubts": ["Another proposed path, which might be lower, came to nothing in DFT.", "Its reaction energy is that of a lower form of the product, to which no way was calculated."]}}, "log10_rate_of_the_fastest_reaction_per_site_per_second": {"r²SCAN+rVV10": [-15.4, -10.2, -8.3], "rev-vdW-DF2": [-15.8, -12.6, -10.8], "optB88-vdW": [-14.3, -9.4, -7.7], "HSE06-D3(BJ)": [-16.4, -10.8, -7.7], "ωB97M-V": [-18.0, -12.1, -9.6], "spread": [3.7, 3.2, 3.1]}, "notes_on_the_results": {"doubts": ["The bound molecule comes within 2.7 Å of its periodic image, so its energy includes that contact."]}}}, "co_reactant_on_the_clean_surface": {"Ru(0001)": {"cell": "1.01 nm², 64 atoms before the gas, 3×3 k-points and 510 eV", "doubts": ["Some of these results are doubtful; see the notes after them."], "whole_molecule": {"held_by": "2 bonds between its H and the face's Ru", "shortest_distances_Å": {"its H to the face's Ru": 1.7}, "its_most_stretched_bond": "H–H, by 28%", "bader_charge_of_the_bound_molecule_e": -0.07, "binding_energy_eV": {"r²SCAN+rVV10": -0.68, "rev-vdW-DF2": -0.51, "optB88-vdW": -0.43, "spread": "0.25 eV (37%)"}, "vibrations": "calculated", "desorption": {"log10_prefactor_per_second_at_250_C": 14.7, "log10_rate_constant_per_second": {"r²SCAN+rVV10": [7.1, 8.5, 9.5], "rev-vdW-DF2": [9.1, 10.2, 10.9], "optB88-vdW": [10.1, 11.0, 11.6], "spread": [3.0, 2.5, 2.1]}}}, "fastest_reaction_by_r²SCAN+rVV10_at_250_C": {"equation": "H₂ → H* + H*", "doubts": ["Some of these results are doubtful; see the notes after them."], "sort": "scission of its H–H bond", "lengths_at_its_top_Å": {"H–H, parting": 1.17}, "bader_charge_of_the_gas's_atoms_at_its_end_e": -0.56, "barrier_eV": {"r²SCAN+rVV10": 0.02, "rev-vdW-DF2": 0.03, "optB88-vdW": 0.04, "spread": "0.02 eV"}, "top_eV": {"r²SCAN+rVV10": -0.66, "rev-vdW-DF2": -0.48, "optB88-vdW": -0.38, "spread": "0.28 eV (42%)"}, "reaction_energy_eV": {"r²SCAN+rVV10": -1.38, "rev-vdW-DF2": -1.17, "optB88-vdW": -1.04, "spread": "0.34 eV (25%)"}, "vibrations": "calculated", "notes_on_the_results": {"doubts": ["By r²SCAN+rVV10 at 250 °C its H could return within a second, so its rate holds only if that H is carried off."]}}, "log10_rate_of_the_fastest_reaction_per_site_per_second": {"r²SCAN+rVV10": [6.3, 6.2, 6.2], "rev-vdW-DF2": [6.3, 6.2, 6.2], "optB88-vdW": [6.3, 6.2, 6.2], "spread": [0.0, 0.0, 0.0]}, "notes_on_the_results": {"doubts": ["The bound molecule has a bond far longer than in the gas (H–H, by 28%), so it's only loosely called whole."]}}}, "comparison": {"about": "These are calculated steps on ideal slabs, and no forecast of whether or where a film grows, even where the methods agree. A rule that we built on such steps called 22 of 50 published cases of selective deposition rightly (44%), where always saying “no selectivity” gets 25. What follows comes from the same states as the rates above. The precursor's uptake is how often an empty site gains it for at least a second. Where the bound molecule stays that long, every collision is assumed to count, less any that a calculated saddle before that state turns back. Otherwise it's the collisions times the chance of its likeliest reaction that leaves its central atom there. It has a range where a product can fall back or carry that atom off, or where the whole molecule, if it ignored its neighbours, would fill most sites but leaves within a second, as the further step that uses that state up takes a second or no time. Where r²SCAN+rVV10 has a by-product leave within that second, its calculated exit is the further step, and gives no range.", "log10_of_the_precursor's_uptake_on_Ru(0001)_over_that_on_bare HfO₂": {"r²SCAN+rVV10": ["0.0 to 16.2", "0.0 to 14.0", 12.4], "rev-vdW-DF2": ["0.0 to 19.6", 16.7, 14.9], "optB88-vdW": ["0.0 to 15.2", "0.0 to 13.2", 11.8], "spread": [4.4, 16.7, 3.1]}, "at_250_C": "By r²SCAN+rVV10, on Ru(0001) the precursor binds by 3.2 eV and stays, and is assumed to be taken up at every collision, which is an upper limit, as any barrier on its way in is left out. On Ru(0001) its bound state already has a bond far longer than in the gas, and so is partly reacted. On bare HfO₂ the precursor is taken up by reacting (Ru(EtCp)₂ → Ru(EtCp)* + EtCp*), at about 10^-10 s⁻¹, or at about 10^4 s⁻¹ if the whole molecule, which fills most sites but leaves within a second, is used up at once. On bare HfO₂ that reaction may have an easier way than the one that is given, so the rate may be too low. Its calculated uptake is left undecided between the two by r²SCAN+rVV10 and optB88-vdW, but at least tenfold faster on Ru(0001) by rev-vdW-DF2."}}